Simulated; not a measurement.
{"film": "amorphous Ga–Zn oxide (Ga:Zn = 2:1)", "defect": "one H in an oxygen vacancy", "method": "Plane-wave PAW DFT in VASP 6.6.1, with the potentials In_d, Ga_d_GW, Zn, O and H, at 450 eV, in a periodic amorphous cell of about 72 metal atoms, made self-consistent at the one k-point (¼, ¼, ¼). Each run begins with a rough one in PBEsol, which in a charged cell gives a BRMIX warning, as it starts from neutral atoms. Every run is a single point at a structure that r²SCAN relaxed in our DFT code, in a cell that a learned potential had quenched. A defect's structure is a minimum from a search about one site. It needn't be the lowest there, nor its charge the stable one. The cell has one defect for about 100 O, and a uniform background cancels any charge. Its O are matched to the perfect film's by the least movement, which also names any vacant site, and a distance from the defect is from the nearest of that site and its H. r²SCAN and LAK are meta-GGAs, and HSE06 is a screened hybrid. A shift is a core electron's binding energy, as XPS sees it, less its element's mean in the perfect cell. An initial-state shift has no hole, and is that of the depth of r²SCAN's 1s level, for the metals too. A shift with the hole comes from the cost in total energy of taking an electron from one atom's O 1s, In 3d, Ga 2p or Zn 2p shell and out of the cell, while the valence electrons relax, without spin, and the atoms and the other core electrons are held. That cost less the 1s level's depth is set against its mean over eight O, or two atoms of that metal, drawn at random from the perfect cell, and the difference is added to the initial-state shift. A defect's cell is aligned with the perfect one on the levels of the half of the atoms that lie furthest from the defect. The atoms described are any hydroxyl's O, the nearest metal to any H on metal and, where electrons are trapped, the nearby metal or pair of metals whose spheres gain most s electrons in r²SCAN. Beside an H, those must also match the metals that hold the electrons in our DFT code. If that leaves no O or no metal, the most changed one is added, which is that within 4 Å whose 1s level the defect moves most, up or down. In, Ga and Zn count as bonded to O within 2.65, 2.35 and 2.5 Å, and to H within 2.45, 2.2 and 2.25, and H to O within 1.3.", "film's_making": "The film is modelled by 8 cubic, periodic and stoichiometric cells of 168 atoms, with no surface and no hydrogen of their own. A learned potential cooled each from a melt, at 10 K/ps from 1,900 to 700 K, at no pressure. r²SCAN relaxed the cells to zero pressure, though a cube keeps a shear stress of about 1 GPa, and aged them: it put a vacancy (neutral, and +2) or a proton at each O, or a hydride beside each metal atom, relaxed, undid that and relaxed again, and kept any form that was over 0.04 eV lower with no O–O or metal–metal bond. A wider search can still find lower ones. A sputtered or ALD film isn't made so, and its structure may differ.", "known_errors": "An initial-state shift can have the wrong sign beside a defect: in our first 450 or so defects, r²SCAN's hole added 0.4 to 1.0 eV at a hydroxyl, and took 0.3 to 1.0 eV from a metal with trapped electrons, 0.2 ± 0.1 from a hydride's metal and 0.1 ± 0.2 from an O beside a vacancy. Beside a charged defect that was alone, with no free carriers, the shifts would be roughly 0.2 eV higher for each positive charge and lower for each negative one, which can be 100% of them, and that isn't added. The few drawn atoms leave the zero of the shifts with a hole unsure by about 0.04 eV, or 8% of a shift of 0.5 eV. In five defects' cells, a cutoff of 600 eV or four k-points moved r²SCAN's shifts by at most 0.01 eV, or 2% of their mean size. Between gases, such shifts were within about 5% of those of PySCF with all electrons, though each metal had only two or three gases. No larger cell was tried, and no second code has repeated a film.", "lab_check": "Against hydroxyls' measured O 1s shifts in eight crystalline hydroxides and oxyhydroxides, r²SCAN's were 14% (0.16 eV) off on average, mostly too small, which passes our bar of 25%. LAK's and HSE06's were 12% off. In amorphous InGaZnO₄, ZnGa₂O₄ and ZnAl₂O₄, seven separations of O 1s from a metal's line, less the same in that metal's own oxide, were 92% (0.23 eV) off in r²SCAN, which misses that bar, though the sources themselves scatter by 0.1 to 0.3 eV. The shifts of metal–metal bonds in GaSe and InSe had the right sign and were 33% too small, but are too few for a test. No shift at a vacancy or a hydride was checked.", "series": "XPS shifts: single H atoms in oxygen vacancies in amorphous Ga–Zn oxide (Ga:Zn = 2:1)", "cell": {"name": "cell 2, site 156", "atoms_with_no_defect": "Ga48 Zn24 O96", "side_Å": 12.77, "film's_density_g/cm³": 5.08}, "charge": "+1", "hydrogen_is": "H on metal", "metals_about_the_vacant_site_in_the_perfect_film": "Ga3", "atoms_within_4_Å_of_the_defect_or_described_below,_by_their_numbers_in_this_cell,_xyz_in_Å": "the vacant site: 0.32 -0.22 -0.36; H 167: 0.00 0.00 0.00; Ga 5: 1.28 -0.71 1.03; Ga 37: -1.57 -0.70 -0.50; O 150: 2.34 -0.54 -0.96; O 152: -0.41 -2.18 -1.14; Ga 38: 1.19 -1.67 -1.95; O 139: -0.11 -1.25 2.16; O 96: -2.55 0.35 0.75; O 79: -0.32 2.31 1.62; O 147: -2.12 0.10 -2.08; Zn 56: 0.44 2.93 -0.33; O 125: 2.21 0.65 1.95; O 76: 1.57 2.16 -1.87; O 130: 2.39 -2.15 1.04; Ga 44: -1.92 1.58 2.01; Ga 16: 2.99 0.97 -1.81; O 131: -1.45 2.78 -0.90; O 80: 1.15 -0.74 -3.51; O 100: -2.45 -2.36 0.42; Ga 39: -1.38 -2.54 2.00; Ga 12: 1.32 2.21 2.41; Ga 26: -1.95 1.92 -2.47; O 99: 2.03 3.17 0.89; Ga 2: -1.22 -3.80 -0.54; Zn 70: 4.00 -1.41 0.30; O 122: 2.25 -3.22 -2.08", "atoms": [{"line": "O 1s of atom 152", "is": "the most changed O within 4 Å", "neighbours_(and_how_many_O_each_metal_has)": "Ga at 1.86 Å (4 O), Ga at 1.91 Å (5 O), Ga at 1.98 Å (4 O)", "from_the_defect_Å": 2.23, "in_the_perfect_film": "Ga at 1.85 Å (5 O), Ga at 1.94 Å (5 O), Ga at 1.97 Å (5 O)", "moved_from_there_Å": 0.34, "initial-state_shift_in_r²SCAN_eV": 0.67, "of_which_the_change_from_the_perfect_film_eV": 0.8, "shift_with_the_hole_eV": {"r²SCAN": 0.6, "LAK": 0.63, "HSE06": 0.64}}, {"line": "Ga 2p of atom 5", "is": "the nearest metal to an H on metal", "neighbours": "O at 1.82, 1.87, 1.88 and 2.26 Å; H at 1.79 Å; nearest metal Zn at 2.90 Å", "from_the_defect_Å": 1.76, "in_the_perfect_film": "O at 1.81, 1.84, 1.86 and 1.88 Å; nearest metal Zn at 2.99 Å", "moved_from_there_Å": 0.15, "initial-state_shift_in_r²SCAN_eV": 0.34, "of_which_the_change_from_the_perfect_film_eV": 0.53, "shift_with_the_hole_eV": {"r²SCAN": 0.08, "LAK": 0.13, "HSE06": 0.11}}], "other_atoms_within_4_Å": {"columns": "the atom (and its neighbours), its distance from the defect in Å, its initial-state shift in r²SCAN, and the change in that from the perfect film, in eV", "rows": ["Ga 37 (4 O and 1 H, was 5 O) 1.79 0.76 0.47", "O 150 (Ga3Zn, was Ga2Zn) 2.13 0.45 0.77", "Ga 38 (4 O, was 5 O) 2.32 0.49 0.52", "O 139 (Ga2Zn) 2.50 0.04 -0.04", "O 96 (Ga3) 2.68 0.35 0.08", "O 79 (Ga2Zn) 2.84 -0.07 0.00", "O 147 (Ga2Zn) 2.97 0.16 0.16", "Zn 56 (5 O) 2.98 -0.12 0.04", "O 125 (Ga3) 3.01 0.45 0.03", "O 76 (Ga2Zn) 3.08 0.17 -0.01", "O 130 (GaZn2) 3.16 -0.58 0.03", "Ga 44 (4 O) 3.20 0.05 0.03", "Ga 16 (4 O) 3.26 0.08 0.33", "O 131 (Ga2Zn) 3.26 0.09 0.04", "O 80 (Ga3) 3.30 0.14 0.37", "O 100 (Ga4) 3.43 0.78 0.29", "Ga 39 (4 O) 3.52 0.64 0.07", "Ga 12 (4 O) 3.53 0.08 0.00", "Ga 26 (4 O) 3.69 -0.15 0.04", "O 99 (Ga2Zn2) 3.87 -0.13 0.01", "Ga 2 (5 O) 3.91 0.27 0.33", "Zn 70 (4 O) 3.93 0.22 0.31", "O 122 (Ga3) 3.96 0.99 0.57"]}, "initial-state_shifts_in_r²SCAN_of_the_cell's_95_O": {"mean_change_from_the_perfect_film_of_the_14_within_4_Å_eV": 0.22, "greatest_eV": {"here": 0.99, "at_the_same_sites_in_the_perfect_film": 0.93}, "number_over_+0.8_eV": {"here": 5, "at_the_same_sites_in_the_perfect_film": 3}}, "rough_addition_to_the_shifts_beside_the_defect_if_it_were_alone,_with_no_background_or_free_carriers,_as_a_point_charge_in_the_film's_calculated_static_permittivity_eV": 0.25, "mean_seconds_for_one_hole_on_16_vCPUs,_with_the_last_two_starting_from_r²SCAN's_orbitals": {"the start in PBEsol": 363, "r²SCAN": 402, "LAK": 490, "HSE06": 3413}, "run_times": ["r²SCAN ground state, with core levels and field gradients, in VASP, 2 runs (168 atoms): 451 to 738 s each on 16 vCPUs (AMD EPYC, Intel Xeon).", "single points with a core hole in r²SCAN, then LAK, then HSE06, in VASP, 2 runs (168 atoms): 4,403 to 4,936 s each on 16 vCPUs (AMD EPYC, Intel Xeon).", "LAK ground state, with core levels and field gradients, in VASP (168 atoms): 356 s on 16 vCPUs (Intel Xeon).", "HSE06 ground state, with core levels and field gradients, in VASP (168 atoms): 3,492 s on 16 vCPUs (AMD EPYC)."]}